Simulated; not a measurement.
{"material": "Ag(001) on SiO₂(110) (rutile structure)", "family": "metal films on oxides and halides", "design": {"metal": "Ag(001)", "substrate": "r-SiO2(110)"}, "interface": "Ag(001) on SiO₂(110) (rutile structure)", "metal_structure": "fcc", "model": "A clean film on a clean face, at 0 K. It is strained to a common cell with at least six of its atoms to a layer, and never to a smaller one or a multiple of that, even where the two lattices match, so it usually meets the face at many different sites. The work of adhesion is the work to part them, or twice the metal's surface energy if that is less. The contact angle follows from it by the Young–Dupré equation.", "method": "r²SCAN+rVV10 with PAW at 450 eV, in the DFT code. The learned potential PET-MAD searched for the face's reconstruction and the film's placing, and DFT relaxed the lowest that it found, with the ceramic's lower half held and the film's outer layers rigid. There is no dipole correction. The ceramic's surface energy is the mean for slabs of six and of seven layers, which give 1.68 and 1.69 J/m², by r²SCAN+rVV10, with its own PAW datasets and a smooth cutoff centred on 540 eV. Those two had every atom free, 0.05 eV of smearing and a dipole correction. The metal's surface energy is for the film's own strain, by r²SCAN+rVV10, with its own PAW datasets and a smooth cutoff centred on 420 eV. The crystal was strained in the plane as the film is, and its planes' spacing was relaxed. A slab of eight such planes, with one cell in the plane and so no room to reconstruct, was relaxed, and counted from that crystal. With no strain that method gives 1.26 J/m², against 1.29 at 450 eV in the DFT code. Each material's crystal, the ceramic's surface energy and an insulator's band edges were calculated once beforehand, and aren't among this design's timed runs. The crystals and edges are from the DFT code.", "check_against_measurements": {"summary": "The work of adhesion was compared with published wetting, mostly read at second hand (Harding 1970, Ogino 1973, Li 1992, Gladkikh 2015, and others). Nearly all is of liquid drops, whose works were divided by 0.78, the median ratio of the liquids' measured tensions to the calculated surface energies. On 46 pairs, changes were 0.73 J/m² off, against 0.84 for predicting none, but changes of substrate alone were no better than predicting none, and Fe, Co and Ni on silica came out about 1 J/m² too low. So the least change is supported only for a change of metal. A single contact angle, fitted to all pairs, does better, at 0.60. Pairs that reacted in the laboratory were left out, though some are allowed here, such as Ti on MgO. The angle was not scored, and the height and the barrier are unchecked. Three pairs that were found later, on Y₂O₃ and BaTiO₃, were missed by 0.4 to 0.6 J/m², and leave those figures nearly as they are. Only 16 of the listed crystals were compared, so the rest are unchecked, as are films of Sb, Bi and compounds.", "properties": {"work of adhesion": {"bar": "missed, with an error in a change of 0.73 J/m² where at most 0.45 was allowed, and 73% of signs right where 80% were needed", "least_change_taken_as_resolved": "0.8 J/m²"}}, "failed": {"a work of adhesion's change between two substrates": "an error in a change of 0.68 J/m², against a bar of 0.45 and 0.60 for predicting no change"}}, "caution": "Some of these results are doubtful; see the notes after them.", "work_of_adhesion_J_per_m2": 0.82, "work_to_part_J_per_m2": 0.82, "work_to_part_before_sides_relax_J_per_m2": 1.61, "work_to_part_by_PET_MAD_J_per_m2": 0.5, "given_back_as_sides_relax_J_per_m2": {"film": 0.01, "ceramic": 0.78}, "contact_angle_degrees": 111, "metal_surface_energy_J_per_m2": 1.27, "ceramic_surface_energy_mean_of_both_faces_J_per_m2": 1.68, "first_layer_above_highest_ceramic_atom_angstrom": 2.15, "first_layer_to_nearest_ceramic_atom": {"Ag–O": {"least_angstrom": 2.38, "mean_angstrom": 2.83, "film_atoms": 12, "film_atoms_near_the_least": 6, "near_means_within_angstrom": 0.35}, "Ag–Si": {"least_angstrom": 2.48, "mean_angstrom": 3.43, "film_atoms": 12, "film_atoms_near_the_least": 1, "near_means_within_angstrom": 0.35}}, "in_the_top_angstrom_of_a_cell_of_the_bare_face": "1 O and 1 Si", "area_angstrom2": 94.5, "film_principal_strains": [-0.018, -0.0341], "angle_as_laid_between_film_shortest_in_plane_bond_and_face_shortest_repeat_degrees": 44.5, "k_mesh": [3, 2, 1], "electron_barrier_with_HSE06_edges_eV": 3.2, "ceramic_HSE06_gap_on_its_mesh_eV": 7.74, "barrier_range_over_the_middle_atoms_eV": 3.5, "barrier_definition": "The bulk's HSE06 conduction edge, lined up on the electrostatic potential at the slab's middle atoms, less the slab's r²SCAN+rVV10 Fermi level. The range is the span of those atoms' line-ups. That span is between single sites of a thin, relaxed slab, and isn't the mean's error. In 173 test designs the innermost atoms alone moved the mean by at most about 0.25 eV.", "bulk_HSE06_and_r2SCAN_edges_seconds_on_16_CPUs": 4, "crystals": ["SiO₂ is indexed in P42/mnm, with a = 4.175 Å, c = 2.668 Å, as DFT relaxed it. It started from the Crystallography Open Database's entry 9005796, which PET-MAD relaxed first."], "structure_relaxed_by_PET_MAD": {"cell_angstrom": [[0.0, 8.004, 0.0], [-11.81, 0.0, 0.0], [0.0, 0.0, 27.922]], "elements": ["O", "O", "O", "O", "O", "O", "Si", "Si", "Si", "Si", "Si", "Si", "O", "O", "O", "O", "O", "O", "O", "O", "O", "O", "O", "O", "Si", "Si", "Si", "Si", "Si", "Si", "O", "O", "O", "O", "O", "O", "O", "O", "O", "O", "O", "O", "Si", "Si", "Si", "Si", "Si", "Si", "O", "O", "O", "O", "O", "O", "O", "O", "O", "O", "O", "O", "Si", "Si", "Si", "Si", "Si", "Si", "O", "O", "O", "O", "O", "O", "O", "O", "O", "O", "O", "O", "Si", "Si", "Si", "Si", "Si", "Si", "O", "O", "O", "O", "O", "O", "O", "O", "O", "O", "O", "O", "Si", "Si", "Si", "Si", "Si", "Si", "O", "O", "O", "O", "O", "O", "Ag", "Ag", "Ag", "Ag", "Ag", "Ag", "Ag", "Ag", "Ag", "Ag", "Ag", "Ag", "Ag", "Ag", "Ag", "Ag", "Ag", "Ag", "Ag", "Ag", "Ag", "Ag", "Ag", "Ag", "Ag", "Ag", "Ag", "Ag", "Ag", "Ag", "Ag", "Ag", "Ag", "Ag", "Ag", "Ag", "Ag", "Ag", "Ag", "Ag", "Ag", "Ag", "Ag", "Ag", "Ag", "Ag", "Ag", "Ag"], "positions_angstrom": [[-2.952, 8.001, 5.5], [-8.857, 8.001, 5.5], [-2.952, 2.665, 5.5], [-8.857, 2.665, 5.5], [-2.952, 5.333, 5.5], [-8.857, 5.333, 5.5], [-2.952, 1.331, 6.499], [-8.857, 1.331, 6.499], [-2.952, 3.999, 6.499], [-8.857, 3.999, 6.499], [-2.952, 6.667, 6.499], [-8.857, 6.667, 6.499], [-4.816, 1.332, 6.539], [-10.72, 1.332, 6.539], [-4.816, 4.0, 6.539], [-10.72, 4.0, 6.539], [-4.816, 6.668, 6.539], [-10.72, 6.668, 6.539], [-1.088, 1.332, 6.538], [-6.993, 1.332, 6.538], [-1.088, 4.0, 6.538], [-6.993, 4.0, 6.538], [-1.088, 6.668, 6.538], [-6.993, 6.668, 6.538], [-11.809, 8.002, 6.781], [-5.904, 8.002, 6.781], [-11.809, 2.666, 6.781], [-5.904, 2.666, 6.781], [-11.809, 5.334, 6.781], [-5.904, 5.334, 6.781], [-2.952, 8.003, 7.809], [-8.857, 8.003, 7.809], [-2.952, 2.667, 7.809], [-8.857, 2.667, 7.809], [-2.952, 5.335, 7.809], [-8.857, 5.335, 7.809], [-0.0, 8.003, 8.478], [-5.905, 8.003, 8.478], [-0.0, 2.667, 8.478], [-5.905, 2.667, 8.478], [-0.0, 5.335, 8.478], [-5.905, 5.335, 8.478], [0.0, 1.334, 9.617], [-5.905, 1.334, 9.617], [0.0, 4.002, 9.617], [-5.905, 4.002, 9.617], [0.0, 6.67, 9.617], [-5.905, 6.67, 9.617], [-1.806, 1.334, 9.617], [-7.711, 1.334, 9.617], [-1.806, 4.002, 9.617], [-7.711, 4.002, 9.617], [-1.806, 6.67, 9.617], [-7.711, 6.67, 9.617], [-4.099, 1.334, 9.617], [-10.004, 1.334, 9.617], [-4.099, 4.002, 9.617], [-10.004, 4.002, 9.617], [-4.099, 6.67, 9.617], [-10.004, 6.67, 9.617], [-2.952, 0.0, 9.617], [-8.857, 0.0, 9.617], [-2.952, 2.668, 9.617], [-8.857, 2.668, 9.617], [-2.952, 5.336, 9.617], [-8.857, 5.336, 9.617], [0.0, 8.003, 10.779], [-5.906, 8.003, 10.782], [-0.0, 2.668, 10.783], [-5.905, 2.668, 10.779], [-0.0, 5.335, 10.783], [-5.905, 5.335, 10.779], [-2.95, 8.004, 11.479], [-8.858, 8.004, 11.48], [-2.951, 2.669, 11.482], [-8.856, 2.669, 11.482], [-2.951, 5.336, 11.482], [-8.857, 5.336, 11.482], [-2.948, 1.335, 12.716], [-8.859, 1.336, 12.718], [-2.959, 4.003, 12.721], [-8.848, 4.003, 12.721], [-2.948, 6.67, 12.716], [-8.859, 6.67, 12.717], [-4.808, 1.335, 12.722], [-10.714, 1.335, 12.726], [-4.81, 4.002, 12.725], [-10.712, 4.003, 12.73], [-4.808, 6.67, 12.721], [-10.714, 6.669, 12.727], [-1.093, 1.334, 12.727], [-6.999, 1.335, 12.725], [-1.095, 4.002, 12.734], [-6.996, 4.002, 12.728], [-1.093, 6.67, 12.727], [-6.999, 6.67, 12.725], [0.001, 8.004, 12.459], [-5.904, 8.004, 12.471], [0.001, 2.669, 12.472], [-5.904, 2.667, 12.46], [0.001, 5.335, 12.471], [-5.904, 5.337, 12.46], [-2.942, 8.004, 13.78], [-8.864, 8.004, 13.78], [-2.958, 2.667, 13.785], [-8.85, 2.668, 13.786], [-2.958, 5.338, 13.785], [-8.849, 5.337, 13.786], [-13.76, 8.0, 16.062], [-13.658, 12.002, 16.106], [-15.714, 10.046, 16.088], [-17.658, 7.996, 16.136], [-15.712, 13.957, 16.086], [-17.671, 12.004, 16.195], [-19.608, 10.032, 16.095], [-21.574, 8.004, 16.069], [-19.616, 13.97, 16.092], [-21.659, 11.999, 16.09], [-11.762, 9.959, 16.137], [-11.758, 14.042, 16.138], [-11.755, 7.999, 18.209], [-11.749, 12.001, 18.231], [-13.732, 9.991, 18.208], [-15.68, 7.998, 18.198], [-13.731, 14.011, 18.207], [-15.665, 12.002, 18.234], [-17.655, 9.995, 18.228], [-19.634, 7.999, 18.202], [-17.656, 14.007, 18.227], [-19.654, 12.001, 18.236], [-21.587, 9.991, 18.206], [-21.587, 14.011, 18.205], [-13.718, 7.998, 20.384], [-13.718, 12.0, 20.384], [-15.686, 9.999, 20.384], [-17.654, 7.998, 20.384], [-15.686, 14.001, 20.384], [-17.654, 12.0, 20.384], [-19.623, 9.999, 20.384], [-21.591, 7.998, 20.384], [-19.623, 14.001, 20.384], [-21.591, 12.0, 20.384], [-11.75, 9.999, 20.384], [-11.75, 14.001, 20.384], [-11.75, 7.998, 22.422], [-11.75, 12.0, 22.422], [-13.718, 9.999, 22.422], [-15.686, 7.998, 22.422], [-13.718, 14.001, 22.422], [-15.686, 12.0, 22.422], [-17.654, 9.999, 22.422], [-19.623, 7.998, 22.422], [-17.654, 14.001, 22.422], [-19.623, 12.0, 22.422], [-21.591, 9.999, 22.422], [-21.591, 14.001, 22.422]]}, "structure_relaxed_by_DFT": {"cell_angstrom": [[0.0, 8.004, 0.0], [-11.81, 0.0, 0.0], [0.0, 0.0, 27.922]], "elements": ["O", "O", "O", "O", "O", "O", "Si", "Si", "Si", "Si", "Si", "Si", "O", "O", "O", "O", "O", "O", "O", "O", "O", "O", "O", "O", "Si", "Si", "Si", "Si", "Si", "Si", "O", "O", "O", "O", "O", "O", "O", "O", "O", "O", "O", "O", "Si", "Si", "Si", "Si", "Si", "Si", "O", "O", "O", "O", "O", "O", "O", "O", "O", "O", "O", "O", "Si", "Si", "Si", "Si", "Si", "Si", "O", "O", "O", "O", "O", "O", "O", "O", "O", "O", "O", "O", "Si", "Si", "Si", "Si", "Si", "Si", "O", "O", "O", "O", "O", "O", "O", "O", "O", "O", "O", "O", "Si", "Si", "Si", "Si", "Si", "Si", "O", "O", "O", "O", "O", "O", "Ag", "Ag", "Ag", "Ag", "Ag", "Ag", "Ag", "Ag", "Ag", "Ag", "Ag", "Ag", "Ag", "Ag", "Ag", "Ag", "Ag", "Ag", "Ag", "Ag", "Ag", "Ag", "Ag", "Ag", "Ag", "Ag", "Ag", "Ag", "Ag", "Ag", "Ag", "Ag", "Ag", "Ag", "Ag", "Ag", "Ag", "Ag", "Ag", "Ag", "Ag", "Ag", "Ag", "Ag", "Ag", "Ag", "Ag", "Ag"], "positions_angstrom": [[-2.952, 8.001, 5.5], [-8.857, 8.001, 5.5], [-2.952, 2.665, 5.5], [-8.857, 2.665, 5.5], [-2.952, 5.333, 5.5], [-8.857, 5.333, 5.5], [-2.952, 1.331, 6.499], [-8.857, 1.331, 6.499], [-2.952, 3.999, 6.499], [-8.857, 3.999, 6.499], [-2.952, 6.667, 6.499], [-8.857, 6.667, 6.499], [-4.816, 1.332, 6.539], [-10.72, 1.332, 6.539], [-4.816, 4.0, 6.539], [-10.72, 4.0, 6.539], [-4.816, 6.668, 6.539], [-10.72, 6.668, 6.539], [-1.088, 1.332, 6.538], [-6.993, 1.332, 6.538], [-1.088, 4.0, 6.538], [-6.993, 4.0, 6.538], [-1.088, 6.668, 6.538], [-6.993, 6.668, 6.538], [-11.809, 8.002, 6.781], [-5.904, 8.002, 6.781], [-11.809, 2.666, 6.781], [-5.904, 2.666, 6.781], [-11.809, 5.334, 6.781], [-5.904, 5.334, 6.781], [-2.952, 8.003, 7.809], [-8.857, 8.003, 7.809], [-2.952, 2.667, 7.809], [-8.857, 2.667, 7.809], [-2.952, 5.335, 7.809], [-8.857, 5.335, 7.809], [-0.0, 8.003, 8.478], [-5.905, 8.003, 8.478], [-0.0, 2.667, 8.478], [-5.905, 2.667, 8.478], [-0.0, 5.335, 8.478], [-5.905, 5.335, 8.478], [0.0, 1.334, 9.617], [-5.905, 1.334, 9.617], [0.0, 4.002, 9.617], [-5.905, 4.002, 9.617], [0.0, 6.67, 9.617], [-5.905, 6.67, 9.617], [-1.806, 1.334, 9.617], [-7.711, 1.334, 9.617], [-1.806, 4.002, 9.617], [-7.711, 4.002, 9.617], [-1.806, 6.67, 9.617], [-7.711, 6.67, 9.617], [-4.099, 1.334, 9.617], [-10.004, 1.334, 9.617], [-4.099, 4.002, 9.617], [-10.004, 4.002, 9.617], [-4.099, 6.67, 9.617], [-10.004, 6.67, 9.617], [-2.952, 0.0, 9.617], [-8.857, 0.0, 9.617], [-2.952, 2.668, 9.617], [-8.857, 2.668, 9.617], [-2.952, 5.336, 9.617], [-8.857, 5.336, 9.617], [-0.0, 8.004, 10.76], [-5.905, 8.004, 10.707], [-0.0, 2.668, 10.762], [-5.905, 2.683, 10.746], [-0.0, 5.336, 10.762], [-5.905, 5.32, 10.746], [-2.947, 8.004, 11.445], [-8.864, 8.004, 11.445], [-2.947, 2.672, 11.443], [-8.864, 2.672, 11.443], [-2.947, 5.331, 11.443], [-8.864, 5.331, 11.443], [-2.993, 1.337, 12.681], [-8.819, 1.336, 12.68], [-2.976, 4.002, 12.69], [-8.835, 4.002, 12.69], [-2.993, 6.667, 12.68], [-8.819, 6.667, 12.68], [-4.794, 1.38, 12.72], [-10.71, 1.332, 12.686], [-4.81, 4.002, 12.676], [-10.712, 4.002, 12.683], [-4.794, 6.624, 12.72], [-10.71, 6.671, 12.686], [-1.101, 1.332, 12.687], [-7.018, 1.38, 12.719], [-1.099, 4.002, 12.683], [-7.001, 4.002, 12.677], [-1.101, 6.671, 12.686], [-7.018, 6.623, 12.718], [-0.001, 8.004, 12.464], [-5.906, 8.004, 13.242], [-0.001, 2.665, 12.472], [-5.906, 2.642, 12.427], [-0.001, 5.338, 12.472], [-5.906, 5.362, 12.427], [-2.956, 8.004, 13.738], [-8.857, 8.004, 13.738], [-2.935, 2.674, 13.749], [-8.877, 2.674, 13.748], [-2.936, 5.329, 13.748], [-8.876, 5.33, 13.748], [-13.789, 7.998, 15.906], [-13.722, 11.999, 15.92], [-15.783, 10.041, 15.909], [-17.73, 7.998, 15.718], [-15.783, 13.958, 15.908], [-17.734, 12.0, 15.957], [-19.685, 10.039, 15.911], [-21.682, 7.998, 15.901], [-19.685, 13.96, 15.911], [-21.748, 11.999, 15.917], [-11.829, 9.976, 15.916], [-11.83, 14.022, 15.916], [-11.83, 7.997, 17.99], [-11.83, 11.999, 18.006], [-13.818, 9.987, 17.997], [-15.786, 7.998, 17.956], [-13.818, 14.012, 17.997], [-15.755, 12.0, 18.004], [-17.735, 9.975, 17.984], [-19.683, 7.998, 17.953], [-17.735, 14.024, 17.983], [-19.716, 12.0, 18.004], [-21.652, 9.986, 17.997], [-21.653, 14.012, 17.996], [-13.799, 7.998, 20.116], [-13.799, 11.999, 20.116], [-15.768, 9.998, 20.116], [-17.736, 7.998, 20.116], [-15.768, 14.0, 20.116], [-17.736, 11.999, 20.116], [-19.704, 9.998, 20.116], [-21.673, 7.998, 20.116], [-19.704, 14.0, 20.116], [-21.673, 11.999, 20.116], [-11.831, 9.998, 20.116], [-11.831, 14.0, 20.116], [-11.831, 7.998, 22.154], [-11.831, 11.999, 22.154], [-13.799, 9.998, 22.154], [-15.768, 7.998, 22.154], [-13.799, 14.0, 22.154], [-15.768, 11.999, 22.154], [-17.736, 9.998, 22.154], [-19.704, 7.998, 22.154], [-17.736, 14.0, 22.154], [-19.704, 11.999, 22.154], [-21.673, 9.998, 22.154], [-21.673, 14.0, 22.154]]}, "notes_on_the_results": {"warnings": ["The film lies on a thinner slab than the surface energy is for, and wasn't tried on a thicker one.", "To fit the cell, the film's area is reduced by over 5%. The metal's surface energy is that strained film's. The comparison with measurements used unstrained ones, so it doesn't test this one.", "The work to part, the contact angle and any cap on the work of adhesion are the strained film's too. A thick film or a drop would shed the strain, and its values would need a less strained cell."]}, "run_times": ["search of a film's placings with PET-MAD (156 atoms): 87 s on 16 vCPUs (AMD EPYC).", "r²SCAN+rVV10 relaxation of a slab, 5 runs (48 to 156 atoms): 37 to 1,171 s each on 16 vCPUs (AMD EPYC, Intel Xeon).", "r²SCAN+rVV10 levels of a slab (156 atoms): 155 s on 16 vCPUs (Intel Xeon).", "r²SCAN+rVV10 relaxation of a metal's crystal and slab, 2 runs (8 atoms): 14 to 37 s each on 16 vCPUs (AMD EPYC, Intel Xeon)."]}